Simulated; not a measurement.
{"material": "Pm-3m TbZn(110) on C2/c Cu₆Sn₅(100)", "family": "joints between two conductors", "design": {"substrate": "Cu6Sn5", "film": "TbZn", "fit": 1}, "method": "One abrupt interface between two stoichiometric slabs in vacuum, at 0 K, with the film strained to the substrate. Indices are on the axes of each space group's standard setting. Each crystal was relaxed beforehand in r²SCAN+rVV10 in VASP. The learned potential PET-MAD ranked its faces and endings, and with D3 chose the arrangement, and but for magnetic metals and some other magnets set the film's thinning and inner displacements and each slab's far face, which DFT holds as they are. r²SCAN+rVV10 in our DFT code (PAW, 480 eV, dipole correction) relaxed up to 6 Å on each side of the interface, and the same atoms of each slab alone, for up to three pairs of endings. The values are those of the pair with the highest work of separation less the cost of its two cuts, which is the potential's less what the bare slabs gain in DFT.", "check_against_measurements": {"summary": "The works were compared with published values for 30 pairs. The 6 pairs of solid elements, whose values rest on estimated surface energies, were 0.27 J/m² off (root mean square), but the 24 of a metal on a carbide, nitride or boride, mostly measured as liquid drops and then raised by 28% (the median by which the solid metals' calculated surface energies exceed their liquids' measured surface tensions), were 1.3 J/m² too high on average, and their differences hardly beat predicting none (1.15 against 1.26 J/m²). The work functions of 41 faces, nearly all of elements, were 0.31 eV off, and 0.11 eV too low on average. Works between other compounds, and the distance, are unchecked. About a fifth of the library was added after this comparison: most of its magnets, ordered alloys and semimetals, every crystal of over 24 atoms, and those with Pr, Nd or a noble gas.", "properties": {"work of separation": {"bar": "missed, with an error in a change of 1.18 J/m², against a bar of 0.45 and 1.44 for predicting no change", "least_change_taken_as_resolved": "1.45 J/m²"}, "contact potential": {"bar": "missed, with an error in a change of 0.41 eV, against a bar of 0.30 and 0.82 for predicting no change", "least_change_taken_as_resolved": "0.45 eV"}}}, "known_limit": "Where our DFT code holds a lanthanide's 4f shell in the core, it uses pslibrary's PAW files with an added f projector. That projector was set by agreement with VASP, so a repeat in VASP isn't wholly independent.", "warnings": ["The 4f electrons of Tb are held in the core, as for a trivalent atom, by pslibrary's PAW files with an added f projector that was set by agreement with VASP.", "Nothing tests how far the two crystals would react in time, or whether this interface could be grown. Other faces, endings or oxygen contents can give very different values."], "substrate": {"formula": "Cu6Sn5", "space_group": "C2/c", "lattice_lengths_A": [10.944, 7.237, 9.824], "face": "(100)", "cells_in_the_ending": 1, "outer_planes_before_relaxing": "Cu₂Sn₂, Cu₂Sn₂ at 1.1 Å, Cu₂Sn₂ at 2.2 Å", "on_the_relaxed_bare_face": "each element's outermost atom lies at a depth of 0.0 Å for Sn and 0.1 Å for Cu", "bare_work_function_eV": 4.58}, "film": {"formula": "TbZn", "space_group": "Pm-3m", "lattice_lengths_A": [3.546, 3.546, 3.546], "face": "(110)", "cells_in_the_ending": 1, "outer_planes_before_relaxing": "TbZn, TbZn at 2.5 Å", "on_the_relaxed_bare_face": "each element's outermost atom lies at a depth of 0.0 Å for Tb and 0.1 Å for Zn", "note": "The lattice lengths are the unstrained crystal's, and the bare levels the strained film's.", "bare_work_function_eV": 3.68}, "fit": "4 cells of TbZn(110) on 1 of Cu₆Sn₅(100), with [001] along [010], in 71.1 Å² and 106 atoms; the film is strained by +2.0% and −2.1% in the plane and −0.1% along its normal", "values": {"work_of_separation_J_per_m2": 2.35, "shortest_distance_across_A": 2.5, "contact_potential_eV": -0.89}, "standard_errors": {"work_of_separation_J_per_m2": 0.02, "contact_potential_eV": 0.03, "shortest_distance_across_A": 0.03}, "definitions": {"work_of_separation_J_per_m2": "The energy to part the interface into two relaxed slabs, with the film still strained.", "shortest_distance_across_A": "The shortest distance between an atom of the substrate and one of the film.", "contact_potential_eV": "The film's work function less the substrate's, on the bare faces that join.", "standard_errors": "Rough allowances for tied endings, a field in a slab, charge in r²SCAN's bands or a semimetal's gap on the k-mesh. They aren't statistical, and leave out the method's own error."}, "search": ["the learned potential PET-MAD, with D3's dispersion, relaxed 30 placings of 3 pairs of endings, and has a work of separation of 2.51 J/m² for this one", "Cu₆Sn₅ ends, before relaxing and in one cell of its face, in Cu₂Sn₂, Cu₂Sn₂ at 1.1 Å, Cu₂Sn₂ at 2.2 Å", "TbZn ends, before relaxing and in one cell of its face, in TbZn, TbZn at 2.5 Å", "the potential has no spin, and was given Y in place of Tb"], "other_endings": ["in the same DFT with Cu₆Sn₅ ending in Cu₂Sn₂, Cu₂Sn₂ at 1.2 Å, Cu₄Sn₂ at 2.3 Å, which ranks 0.04 J/m² behind: contact potential −0.96 eV and work of separation 2.31 J/m², with a bare work function of 4.64 eV for Cu₆Sn₅ and Zn–Cu nearest across (its joined cell's furthest atom, of Tb, moved 0.89 Å)", "in the same DFT with Cu₆Sn₅ ending in Cu₂Sn₂, Cu₄Sn₂ at 1.2 Å, Cu₂Sn₂ at 2.3 Å, which ranks 0.12 J/m² behind: contact potential −0.86 eV and work of separation 2.23 J/m², with a bare work function of 4.54 eV for Cu₆Sn₅ and Zn–Cu nearest across (its joined cell's furthest atom, of Zn, moved 0.70 Å)", "another pair of endings ties with the first, in this ranking or in the potential's alone, so its values could have come first"], "bonding": "shortest distance across 2.50 Å (Zn–Cu, the film's atom first); contacts within 1.17 times their covalent radii and 0.7 Å of both atoms' shortest: Zn–Cu 2.8 per nm² at 2.50 Å, Zn–Sn 5.6 per nm² at 2.77–2.97 Å, Tb–Cu 8.4 per nm² at 2.85–3.05 Å, Tb–Sn 14.1 per nm² at 3.00–3.48 Å", "structure": {"cell_A": [[7.237, 0.0, 0.0], [0.0, 9.824, 0.0], [0.0, 0.0, 40.32]], "symbols": "Sn Sn Cu Cu Cu Cu Cu Cu Sn Sn Cu Cu Sn Sn Cu Cu Sn Sn Sn Sn Cu Cu Sn Sn Cu Cu Cu Cu Cu Cu Sn Sn Cu Cu Sn Sn Cu Cu Sn Sn Sn Sn Cu Cu Sn Sn Cu Cu Cu Cu Cu Cu Sn Sn Cu Cu Sn Sn Cu Cu Sn Sn Sn Sn Cu Cu Tb Zn Tb Zn Tb Zn Tb Zn Tb Zn Tb Zn Tb Zn Tb Zn Tb Zn Tb Zn Tb Zn Tb Zn Tb Zn Tb Zn Tb Zn Tb Zn Tb Zn Tb Zn Tb Zn Tb Zn", "substrate_atoms": 66, "positions_from_the_learned_potential_A": [[6.24, 1.88, 6.62], [1.0, 6.79, 6.62], [7.11, 9.12, 6.95], [0.13, 4.21, 6.95], [3.48, 7.27, 7.9], [3.76, 2.36, 7.9], [2.39, 4.96, 7.89], [4.84, 0.04, 7.89], [4.96, 4.85, 7.72], [2.27, 9.76, 7.72], [0.14, 5.53, 9.01], [7.1, 0.61, 9.01], [1.25, 2.82, 8.89], [5.99, 7.73, 8.89], [3.61, 8.76, 9.93], [3.63, 3.85, 9.93], [2.43, 6.33, 10.19], [4.81, 1.42, 10.19], [1.15, 9.22, 10.9], [6.09, 4.31, 10.9], [7.22, 6.83, 11.16], [0.02, 1.91, 11.16], [2.45, 2.81, 12.07], [4.79, 7.72, 12.07], [3.44, 0.19, 12.14], [3.8, 5.11, 12.14], [0.0, 8.19, 13.23], [0.0, 3.28, 13.23], [6.06, 5.73, 13.23], [1.18, 0.82, 13.23], [1.44, 5.73, 13.23], [5.8, 0.82, 13.23], [3.8, 6.36, 14.33], [3.44, 1.45, 14.33], [4.79, 3.74, 14.4], [2.45, 8.66, 14.4], [7.21, 9.57, 15.33], [0.03, 4.66, 15.33], [6.11, 7.14, 15.55], [1.12, 2.23, 15.55], [4.74, 0.23, 16.33], [2.5, 5.14, 16.33], [3.65, 7.62, 16.55], [3.59, 2.71, 16.55], [6.02, 3.66, 17.43], [1.22, 8.58, 17.43], [7.02, 1.01, 17.52], [0.22, 5.92, 17.52], [3.63, 8.98, 18.68], [3.61, 4.07, 18.67], [2.5, 6.59, 18.65], [4.73, 1.68, 18.64], [5.09, 6.5, 18.63], [2.15, 1.58, 18.63], [0.24, 7.33, 19.54], [6.99, 2.41, 19.54], [1.23, 4.63, 19.82], [6.01, 9.55, 19.83], [3.56, 0.56, 20.81], [3.67, 5.47, 20.81], [2.74, 7.9, 21.11], [4.5, 2.99, 21.1], [1.09, 1.36, 21.55], [6.15, 6.27, 21.54], [0.25, 8.54, 21.7], [6.98, 3.63, 21.7], [1.81, 4.61, 33.7], [3.62, 2.16, 33.54], [1.82, 2.16, 31.15], [3.63, 4.62, 31.26], [1.82, 4.62, 28.67], [3.63, 2.16, 28.67], [1.89, 2.18, 26.21], [3.54, 4.62, 26.2], [1.74, 5.16, 23.15], [3.17, 2.33, 23.6], [1.81, 9.53, 33.7], [3.62, 7.07, 33.54], [1.82, 7.07, 31.15], [3.63, 9.53, 31.26], [1.82, 9.53, 28.67], [3.63, 7.07, 28.67], [1.8, 7.04, 26.2], [3.74, 9.53, 26.17], [1.96, 9.38, 23.81], [4.06, 7.25, 23.62], [5.43, 4.61, 33.7], [0.01, 2.16, 33.54], [5.43, 2.16, 31.15], [0.01, 4.62, 31.26], [5.44, 4.62, 28.67], [0.01, 2.16, 28.67], [5.46, 2.13, 26.2], [0.1, 4.59, 26.02], [5.27, 4.48, 23.8], [0.28, 2.52, 23.91], [5.43, 9.53, 33.7], [0.01, 7.07, 33.54], [5.43, 7.07, 31.15], [0.01, 9.53, 31.26], [5.44, 9.53, 28.67], [0.01, 7.07, 28.67], [5.38, 7.08, 26.22], [7.16, 9.5, 26.04], [5.5, 0.25, 23.16], [6.96, 7.42, 23.9]], "relaxed_positions_A": [[6.24, 1.88, 6.62], [1.0, 6.79, 6.62], [7.11, 9.12, 6.95], [0.13, 4.21, 6.95], [3.48, 7.27, 7.9], [3.76, 2.36, 7.9], [2.39, 4.96, 7.89], [4.84, 0.04, 7.89], [4.96, 4.85, 7.72], [2.27, 9.76, 7.72], [0.14, 5.53, 9.01], [7.1, 0.61, 9.01], [1.25, 2.82, 8.89], [5.99, 7.73, 8.89], [3.61, 8.76, 9.93], [3.63, 3.85, 9.93], [2.43, 6.33, 10.19], [4.81, 1.42, 10.19], [1.15, 9.22, 10.9], [6.09, 4.31, 10.9], [7.22, 6.83, 11.16], [0.02, 1.91, 11.16], [2.45, 2.81, 12.07], [4.79, 7.72, 12.07], [3.44, 0.19, 12.14], [3.8, 5.11, 12.14], [0.0, 8.19, 13.23], [0.0, 3.28, 13.23], [6.06, 5.73, 13.23], [1.18, 0.82, 13.23], [1.44, 5.73, 13.23], [5.8, 0.82, 13.23], [3.8, 6.36, 14.33], [3.44, 1.45, 14.33], [4.79, 3.74, 14.4], [2.45, 8.66, 14.4], [7.21, 9.57, 15.33], [0.03, 4.66, 15.33], [6.11, 7.14, 15.55], [1.12, 2.23, 15.55], [4.74, 0.23, 16.33], [2.5, 5.14, 16.33], [3.65, 7.62, 16.55], [3.59, 2.71, 16.55], [6.01, 3.66, 17.44], [1.23, 8.58, 17.44], [7.01, 0.99, 17.52], [0.23, 5.9, 17.52], [3.63, 8.97, 18.68], [3.61, 4.06, 18.67], [2.5, 6.6, 18.67], [4.74, 1.69, 18.67], [5.1, 6.53, 18.6], [2.14, 1.62, 18.6], [0.25, 7.3, 19.54], [6.99, 2.39, 19.54], [1.24, 4.61, 19.81], [6.0, 9.52, 19.81], [3.55, 0.57, 20.79], [3.68, 5.48, 20.78], [2.73, 7.91, 21.13], [4.52, 3.0, 21.13], [1.1, 1.32, 21.55], [6.14, 6.24, 21.55], [0.23, 8.52, 21.72], [7.01, 3.6, 21.72], [1.81, 4.6, 33.75], [3.62, 2.14, 33.59], [1.81, 2.14, 31.19], [3.63, 4.6, 31.3], [1.81, 4.6, 28.72], [3.62, 2.14, 28.72], [1.86, 2.03, 26.28], [3.37, 4.58, 26.12], [1.74, 5.23, 23.11], [3.15, 2.38, 23.68], [1.81, 9.51, 33.75], [3.62, 7.05, 33.59], [1.81, 7.05, 31.19], [3.63, 9.51, 31.3], [1.81, 9.51, 28.72], [3.62, 7.06, 28.72], [1.8, 7.13, 26.23], [3.89, 9.49, 26.12], [1.97, 9.38, 23.81], [4.09, 7.29, 23.7], [5.43, 4.6, 33.75], [0.0, 2.14, 33.59], [5.43, 2.14, 31.19], [0.01, 4.6, 31.3], [5.43, 4.6, 28.72], [0.01, 2.14, 28.72], [5.45, 2.22, 26.23], [0.26, 4.56, 25.99], [5.28, 4.47, 23.81], [0.36, 2.55, 23.92], [5.43, 9.51, 33.75], [0.0, 7.05, 33.59], [5.43, 7.05, 31.19], [0.01, 9.51, 31.3], [5.43, 9.51, 28.72], [0.01, 7.06, 28.72], [5.39, 6.94, 26.28], [7.0, 9.47, 25.99], [5.5, 0.31, 23.11], [6.88, 7.47, 23.92]], "largest_force_eV_per_A": 0.036}, "run_times": ["structure search with the learned potential PET-MAD and D3 (106 atoms): 137 s on 16 vCPUs (Intel Xeon).", "r²SCAN+rVV10 relaxation of a slab in our DFT code, 7 runs (40 to 106 atoms): 98 to 346 s each on 16 vCPUs (AMD EPYC, Intel Xeon).", "r²SCAN+rVV10 single point of a slab in our DFT code, 7 runs (40 to 106 atoms): 48 to 537 s each on 16 vCPUs (AMD EPYC, Intel Xeon)."]}